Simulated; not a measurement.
{"formula": "Ca2Co12P7", "space_group": "P-6", "property": "magnetocrystalline anisotropy and orbital moments", "method": {"name": "r²SCAN with spin–orbit coupling, in the projected form, by second variation, summed by tetrahedra, without the spins' canting", "program": "dft", "known_error": "On 20 ferromagnetic metals in our tests, given their measured structures and orders, it had the measured easy direction for 16 and the anisotropy constant within a factor of two for 10, but another order can reverse its sign. r²SCAN has no unique form for spins that can tilt. On 60 random magnets with small cells, in the DFT code but with smearing, older PAW data and coarser k-meshes, the spin–orbit part in its multicollinear form, which we trust less, differed from the projected form's by a median of 21%, and had the other sign for 6."}, "notes": ["The anisotropy is for 0 K, and includes the dipolar energy. We haven't tested the orbital moments against measurements.", "An element's sites are numbered as they come in the structure.", "The remaining notes are on the crystal's structure and ground state.", "r²SCAN can give a metal moments that are too large, or that the real one lacks, and can choose the wrong order."], "values": {"anisotropy_constant_MJ_per_m3": -0.15, "anisotropy_energy_meV_per_magnetic_atom": -0.039, "easy_plane_at_right_angles_to": "c", "direction_is_clear_of_the_k_point_error": true, "field_that_turns_it_out_of_the_plane_T": 1.1, "spin_magnetisation_T": 0.36, "orbital_moments_μB": {"spins along c": {"Co1": 0.017, "Co2": 0.001, "Co3": -0.001, "Co4": 0.042}, "spins along a": {"Co1": 0.028, "Co2": 0.006, "Co3": -0.004, "Co4": 0.041}}}, "structure": {"cell": {"a": 8.929, "c": 3.592}, "sites": [["Ca", "1a", 0, 0, 0], ["Ca", "1d", "1/3", "2/3", 0.5], ["Co", "3j", 0.093, 0.391, 0], ["Co", "3j", 0.3938, 0.2166, 0], ["Co", "3k", 0.0505, 0.7647, 0.5], ["Co", "3k", 0.5476, 0.1246, 0.5], ["P", "1e", "2/3", "1/3", 0], ["P", "3j", 0.0794, 0.6347, 0], ["P", "3k", 0.264, 0.0428, 0.5]], "relaxed_in": "r²SCAN", "starting_structure": "a measured one from the Crystallography Open Database"}, "ground_state": {"method": "r²SCAN", "program": "dft", "energy_above_hull_meV_per_atom": 0, "magnetic_order": "ferromagnetic"}, "notes_on_the_results": {"notes": ["Spin–orbit coupling is added to the collinear state by second variation. In r²SCAN the spin moments within atomic spheres are Co1 0.80, Co2 0.46, Co3 0.18, Co4 1.37 μB. The magnetic atoms are taken to be those of Co1 and Co4.", "The spins lie in the plane at right angles to c. Along c they cost 0.0392 meV per magnetic atom more, so K = −0.152 MJ/m³, to within about 0.010 from the k-points and how they are summed.", "In meV per magnetic atom, the energy along a less that along c is made of −0.040 from spin–orbit coupling in second variation with smearing, −0.001 from removing the smearing and +0.002 from the dipolar fields between the atoms (without a sample's shape). Half the change in each element's spin–orbit energy is Ca +0.000, Co −0.040, P −0.002. That splits what two elements cause together equally between them, and would add up to the first part if second order were exact.", "Orbital moments are means over a site's atoms, projected on orthogonalised (Löwdin) atomic orbitals, in second variation, and positive where parallel to the atom's spin.", "As a magnet it has no easy axis, and so no magnetic hardness.", "The dipolar part is summed over the spin density of the run without spin–orbit coupling. It leaves out each atom's field on itself, taking an atom to be all the points that lie nearest to it.", "In its projected form, r²SCAN sees the spin density only along the direction that is being tested, so a tilt of the spins away from that direction has no exchange field. Symmetry lets the spins cant when they lie along some of these directions. The projected form leaves out the energy of that canting, which can exceed the whole anisotropy, and reverse its sign.", "The finest k-mesh has 2,200 points. The directions' energies are summed on it by tetrahedra, which have no smearing but converge more slowly with the k-mesh. The density, the spin and orbital moments and the elements' shares have a Gaussian smearing of 0.1 eV. The PAW data and the cutoff, of 561 eV, are the defaults of the DFT code."]}, "run_times": {"this_property": ["r²SCAN single point (21 atoms, 275 k-points, spin-polarised): 35 s on 8 vCPUs (Intel Xeon).", "NumPy and SciPy, dipolar sum over the spin density: 9 s on 8 vCPUs (Intel Xeon).", "r²SCAN single point with force-theorem magnetic anisotropy, continued from the converged state (21 atoms, 275 k-points, 2,200-point k-mesh for the non-self-consistent bands, spin-polarised): 8.7 min on 8 vCPUs (Intel Xeon).", "Together these used 75 vCPU-minutes."]}}